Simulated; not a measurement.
{"material": "amorphous Si₅₃Mg₃₁Sr₁₆ oxide", "family": "silicate glasses and oxynitrides", "design": {"base": "Si", "second": "Sr", "second_percent": 16, "third": "Mg", "third_percent": 31, "fourth": null, "fourth_percent": 0, "nitrogen": 0}, "nominal_atomic_percent": {"Mg": 12.25, "O": 60.47, "Si": 20.95, "Sr": 6.32}, "method": "One cell of this glass, which learned potentials quenched from the melt and DFT then relaxed. One cell's values scatter about the glass's. Springs kept the hot anions from pairing. So fast a quench leaves more disorder than a real glass has, and the composition may really crystallise or unmix. VASP then calculated the cells in r²SCAN+rVV10 at one k-point, without spin. A learned potential proposes how the ions follow a strain or a field, and directions in which it slides are pinned. That can leave one cell's modulus a fifth too high. The moduli are Voigt's averages, an upper bound. Neighbours are counted within 1.32 times the cation's usual distance to its three nearest anions, and their means are over the cations. The mean bond length averages each kind of bond's median. The formation energy is from the elements' crystals and molecules, with no correction. The electrons' responses are plain r²SCAN's. The spectrum is of independent electrons on a finer mesh, with the empty bands raised by HSE06's shift. Tauc's line is fitted where α is 30,000 to 200,000 per cm, and no gap is given where it ends well below the cells' lowest transitions. The index is at 633 nm, from ε∞ in a finite field, with that spectrum's dispersion.", "check_against_measurements": {"summary": "Against measurements on dense films and bulk glasses of oxides and oxynitrides, this method's mean error, and its root-mean-square error in a change, were: density 1% low and 5% (45 cases); Young's modulus 18% low and 21% (29 cases); index 1% high and 3% (34 cases); dielectric constant κ 3% low and 37% (76 cases); Tauc gap 13% low and 23% (31 cases, and 1 with no value). Over amorphous materials of all sorts, they were 1% high and 2% for 50 bond lengths, and 1% high and 13% for 53 coordination numbers. No formation energy or thermal conductivity was compared.", "properties": {"density": {"bar": "met", "least_change_taken_as_resolved": "12%"}, "Young's modulus": {"bar": "missed, with an error in a change of 21% (23% among films), against a bar of 11% and 64% for predicting no change", "least_change_taken_as_resolved": "26%"}, "refractive index": {"bar": "missed, with an error in a change of 4.1% among films, against a bar of 3.5% and 19% for predicting no change", "least_change_taken_as_resolved": "7%"}, "dielectric constant κ": {"bar": "missed, with an error in a change of 37% (45% among films), against a bar of 15% and 90% for predicting no change", "least_change_taken_as_resolved": "45%"}, "Tauc gap": {"bar": "missed, with an error in a change of 23%, against a bar of 9% and 39% for predicting no change", "least_change_taken_as_resolved": "26%"}, "mean bond length": {"bar": "missed, with an error in a change of 2.7% among films, against a bar of 2% and 22% for predicting no change", "least_change_taken_as_resolved": "4%"}, "mean coordination number": {"bar": "missed, with an error in a change of 13% (15% among films), against a bar of 10% and 69% for predicting no change", "least_change_taken_as_resolved": "17%"}}}, "atoms_in_the_cell": {"Mg": 12, "O": 61, "Si": 21, "Sr": 7}, "density_g_per_cm3": 3.085, "youngs_modulus_gpa": 74.041, "mean_coordination": 4.65, "mean_bond_length_angstrom": 1.969, "formation_energy_ev_per_atom": -3.063, "bulk_modulus_gpa": 70.263, "shear_modulus_gpa": 27.953, "failures": [], "structure_from_the_learned_potential": {"cubic_cell_side_angstrom": 11.028, "positions_angstrom": {"Mg": [[1.027, 7.331, 9.837], [2.288, 9.228, 6.889], [2.387, 8.119, 4.239], [7.624, 2.443, 5.018], [5.774, 5.245, 8.93], [9.278, 10.917, 6.636], [2.224, 2.588, 0.423], [9.042, 0.3, 2.963], [0.619, 0.052, 1.483], [8.203, 2.834, 8.327], [5.132, 4.183, 4.028], [9.205, 5.657, 8.67]], "O": [[8.007, 1.492, 6.859], [1.589, 1.631, 4.37], [10.401, 8.461, 7.09], [9.736, 0.676, 1.059], [10.017, 3.794, 8.461], [1.57, 3.889, 9.631], [3.86, 8.356, 7.725], [10.939, 10.893, 3.326], [8.661, 3.133, 1.184], [9.67, 5.795, 3.439], [8.296, 7.416, 8.309], [1.389, 3.294, 2.17], [7.829, 1.786, 3.203], [5.109, 6.953, 9.716], [8.341, 10.428, 4.971], [0.146, 6.43, 8.302], [4.8, 1.726, 10.086], [9.26, 3.7, 5.021], [10.51, 5.906, 5.869], [5.612, 5.938, 7.035], [2.771, 8.259, 10.112], [10.754, 2.743, 10.804], [8.831, 10.059, 8.33], [0.689, 7.536, 3.109], [1.046, 6.61, 0.628], [1.887, 0.885, 10.433], [9.121, 6.001, 10.651], [0.539, 1.768, 8.394], [1.952, 4.292, 7.005], [3.12, 1.381, 8.092], [5.747, 2.163, 7.759], [3.734, 2.829, 3.646], [4.919, 6.132, 3.848], [6.262, 2.015, 1.083], [1.982, 10.094, 4.963], [7.918, 5.924, 5.594], [6.142, 10.627, 7.645], [10.087, 8.357, 9.972], [6.071, 4.154, 10.505], [4.305, 8.724, 4.334], [1.198, 9.296, 1.127], [4.022, 3.851, 8.653], [6.347, 3.836, 5.529], [8.459, 1.763, 9.926], [5.964, 7.807, 2.212], [5.799, 10.059, 0.809], [7.714, 8.417, 0.198], [2.774, 6.108, 8.886], [9.655, 7.632, 1.582], [1.564, 7.554, 6.063], [2.516, 0.99, 2.034], [9.361, 8.223, 4.181], [7.547, 4.597, 7.891], [3.906, 3.498, 0.751], [5.959, 1.061, 5.328], [6.745, 8.199, 4.63], [7.77, 9.641, 2.61], [3.018, 7.687, 2.189], [10.897, 0.548, 5.888], [6.525, 4.105, 2.626], [1.538, 10.299, 8.263]], "Si": [[1.534, 7.801, 1.605], [9.115, 7.537, 0.037], [3.722, 7.483, 9.068], [1.761, 0.712, 8.817], [7.284, 2.827, 2.09], [0.228, 7.043, 6.798], [9.403, 8.574, 8.408], [0.796, 0.164, 4.649], [0.173, 3.091, 9.259], [2.341, 2.316, 3.04], [2.545, 4.59, 8.404], [5.278, 2.932, 0.136], [4.378, 2.248, 8.591], [9.329, 1.982, 0.212], [6.804, 5.051, 6.465], [8.006, 9.109, 4.181], [9.279, 5.293, 4.989], [6.772, 8.986, 1.432], [5.373, 7.647, 3.794], [10.108, 7.343, 3.093], [6.409, 0.94, 6.841]], "Sr": [[7.069, 10.851, 9.881], [10.625, 4.763, 1.334], [4.207, 0.214, 4.09], [3.405, 10.15, 0.355], [6.208, 8.254, 7.146], [0.322, 2.994, 6.059], [4.624, 5.906, 1.12]]}}, "structure_relaxed_by_dft": {"cubic_cell_side_angstrom": 10.997, "positions_angstrom": {"Mg": [[1.042, 7.319, 9.821], [2.306, 9.191, 6.874], [2.398, 8.023, 4.256], [7.603, 2.423, 5.003], [5.752, 5.203, 8.893], [9.262, 10.932, 6.631], [2.173, 2.604, 0.403], [9.024, 0.319, 2.956], [0.622, 0.033, 1.472], [8.148, 2.841, 8.312], [5.113, 4.164, 4.021], [9.162, 5.649, 8.651]], "O": [[7.965, 1.501, 6.846], [1.622, 1.604, 4.353], [10.396, 8.424, 7.066], [9.701, 0.665, 1.047], [9.958, 3.8, 8.42], [1.546, 3.888, 9.584], [3.872, 8.361, 7.766], [10.912, 10.868, 3.311], [8.617, 3.128, 1.162], [9.624, 5.804, 3.428], [8.279, 7.414, 8.291], [1.36, 3.29, 2.166], [7.8, 1.801, 3.186], [5.124, 6.893, 9.718], [8.338, 10.453, 4.957], [0.15, 6.399, 8.303], [4.748, 1.664, 10.032], [9.221, 3.69, 5.0], [10.481, 5.88, 5.855], [5.561, 5.919, 7.008], [2.799, 8.212, 10.159], [10.711, 2.748, 10.764], [8.836, 10.053, 8.308], [0.7, 7.517, 3.12], [1.016, 6.6, 0.631], [1.828, 0.91, 10.38], [9.078, 5.993, 10.634], [0.493, 1.767, 8.339], [1.93, 4.314, 6.963], [3.064, 1.359, 8.033], [5.688, 2.156, 7.704], [3.733, 2.833, 3.609], [4.958, 6.11, 3.887], [6.222, 1.969, 1.073], [1.975, 10.038, 4.958], [7.88, 5.927, 5.569], [6.115, 10.594, 7.643], [10.078, 8.347, 9.949], [6.08, 4.053, 10.412], [4.29, 8.698, 4.342], [1.308, 9.271, 1.185], [3.981, 3.825, 8.62], [6.334, 3.817, 5.498], [8.426, 1.747, 9.882], [5.97, 7.79, 2.226], [5.772, 10.045, 0.826], [7.695, 8.42, 0.194], [2.769, 6.105, 8.863], [9.629, 7.65, 1.589], [1.601, 7.496, 6.074], [2.503, 0.998, 1.993], [9.355, 8.232, 4.194], [7.51, 4.601, 7.856], [3.879, 3.473, 0.706], [5.931, 1.028, 5.294], [6.738, 8.214, 4.635], [7.761, 9.631, 2.609], [3.041, 7.512, 2.242], [10.883, 0.566, 5.88], [6.457, 4.111, 2.557], [1.502, 10.23, 8.257]], "Si": [[1.584, 7.747, 1.623], [9.096, 7.535, 0.044], [3.738, 7.454, 9.092], [1.702, 0.701, 8.768], [7.238, 2.821, 2.061], [0.247, 7.0, 6.792], [9.4, 8.564, 8.381], [0.803, 0.151, 4.639], [0.146, 3.094, 9.213], [2.339, 2.313, 3.014], [2.523, 4.595, 8.371], [5.247, 2.876, 0.106], [4.325, 2.221, 8.543], [9.295, 1.974, 0.201], [6.764, 5.046, 6.43], [8.001, 9.12, 4.188], [9.242, 5.286, 4.972], [6.759, 8.976, 1.439], [5.375, 7.633, 3.803], [10.088, 7.35, 3.095], [6.375, 0.929, 6.813]], "Sr": [[7.065, 10.798, 9.855], [10.568, 4.764, 1.334], [4.176, 0.198, 4.047], [3.417, 10.212, 0.268], [6.193, 8.226, 7.134], [0.332, 2.997, 6.001], [4.702, 5.833, 1.16]]}}, "run_times": ["melt and quench on the learned potential PET-MAD-S 1.6, 6 runs (99 to 101 atoms): 6,225 to 6,498 s each on 4 vCPUs (AMD EPYC).", "r²SCAN+rVV10 relaxation in VASP, 6 runs (99 to 101 atoms): 276 to 686 s each on 16 vCPUs (Intel Xeon).", "r²SCAN response to a field in VASP, 4 runs (99 to 101 atoms): 688 to 1,376 s each on 16 vCPUs (AMD EPYC, Intel Xeon).", "r²SCAN+rVV10 force constants in VASP, 4 runs (99 to 101 atoms): 423 to 698 s each on 16 vCPUs (AMD EPYC, Intel Xeon).", "r²SCAN+rVV10 elastic constants in VASP, 6 runs (99 to 101 atoms): 650 to 859 s each on 16 vCPUs (AMD EPYC, Intel Xeon).", "HSE06 levels in VASP, 4 runs (99 to 101 atoms): 93 to 112 s each on 16 vCPUs (Intel Xeon).", "r²SCAN optical spectrum in VASP, 4 runs (99 to 101 atoms): 392 to 1,141 s each on 16 vCPUs (AMD EPYC, Intel Xeon)."]}